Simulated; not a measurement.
{"series": "Guests put into the same voids of amorphous Ta₄N, in which only the guest changes", "guest": "Ag", "host": "amorphous Ta₄N", "what": "One extra Ag atom, put in turn into each cell's roomiest void and the roomiest that lies 4.5 Å or more from that, and the lowest way that was found out of the place in which it comes to rest. That can be the site of a host atom, which it has pushed away. These are single hops, often uphill or with neighbours moving too, and not a path across the film.", "method": "Plane-wave PAW DFT in our DFT code, in neutral cells at the host's own lattice, with a Gaussian smearing of 0.1 eV and no vibrational terms. r²SCAN relaxed the atoms to about 0.025 eV/Å, and ran climbing-image elastic bands to 0.06, at the one k-point (¼, ¼, ¼) and without the program's default test that a top has only one unstable direction. Its energies are single points with a search for lower electronic states, on a shifted 2×2×2 mesh, with a smooth cutoff centred on 510 eV, and are extrapolated to no smearing. PBEsol and RPBE have the same structures, scaled to the host's volume in that functional, with no relaxation or search of their own, so a very low barrier can come out negative. They start from r²SCAN's state, or for a foreign guest from V to Ni afresh, with a moment on it.", "search": "The learned potential PET-MAD-S 1.6 let the guest fall, up to six times, to any lower state that it found within 2 Å or behind a barrier under 0.3 eV. It then pulled it in up to 16 directions until it rested in a well 2 Å or more away, and relaxed up to six of those paths. r²SCAN ran up to four of the lowest. From r²SCAN's start, another learned potential then made bands to up to 32 points around the guest, and r²SCAN ran up to three of the lowest. Where r²SCAN met a lower start, both searches proposed again from there, for up to six rounds in all. r²SCAN's lowest band from the last start that moves the guest 1.8 Å or more is given, with any that ends in a well preferred. In 3 of the voids a like guest's result pointed to a much lower path or site, so its path, or its whole structure with this guest in its place, was tried too, with more rounds from any lower start. ", "definitions": "The solution energy is the cell's with the guest, less the host's and that of an atom of the guest's element. Where the host relaxed to a lower state once the guest was taken out, that state is the reference (host_settled_by_eV). The barrier is the path's top over its start, and the top over the element is the sum of those two. Any settling of the glass along the path counts in its top and end. An element's reference is its crystal, relaxed in each functional: face-centred cubic Ag. A rate is (kT/h) exp(−barrier/kT), with that prefactor assumed, for a guest that is already at the start. It ignores the hop back, and so is no rate of diffusion. Neighbours lie within 0.45 Å of the sum of the two covalent radii. Charges and volumes are Bader's, and are null where the program warned of unstable basins at or beside the guest, and for Be, whose charges proved erratic. Moments are Hirshfeld's, and in a host that is otherwise no magnet a small one on the cell alone may be an artefact. atoms_near lists those within 3.6 Å of the guest, by their x, y and z from it in Å. band is at the one k-point, and gives each image's distance of the guest from its start in Å, and its energy in eV. Of the other bands, an unfinished one was usually stopped as too high, so its top is no saddle, and one to no well ends under 0.05 eV below its top. band's_warnings are the program's own codes. estimated_change_at_a_relaxed_volume_eV comes from the pressures and the bulk modulus, and isn't included in any value.", "lab_check": "This missed its check. It rests on three loose measurements of Cu's activation energy, with a mark of 25% on average. The last probably includes the energy of solution, and our mean top over the element is 58% under it. We found no value that we could use for amorphous Ta–N, Ta–Si–N, Ti–Si–N, W–N or a carbide. In 32 scored cases in metallic glasses the same barrier was on average 53% off, and too low in all. So these single hops' barriers and rates shouldn't be taken for those of long-range diffusion. No solution energy was checked.", "known_errors": "Sites differ, so in nitrides and carbides a case's mean solution energy has a standard error of about 0.24 eV (34% of its typical size), and its mean barrier one of 0.23 eV (18%). In other hosts those are 0.16 eV (26%) and 0.18 eV (16%). A missed path leaves a barrier too high, and a missed site leaves a solution energy too high and usually its barrier too low. A settling of the glass that no run exposed counts as binding, and leaves a solution energy too low. The later rounds of the search lowered the first round's top by over 0.1 eV in 161 of 791 voids. In 5% of hops the motion across the top is chiefly the host's, so the barrier of the guest's own step may differ. In 15 cases, a search twice as hard from another seed moved 90 solution energies by a mean of 0.24 eV (31% of their mean size): 22 down and 14 up by over 0.1 eV, and at worst by 2.0. It moved 88 barriers by a mean of 0.29 eV (22% of their mean size): 22 down and 24 up by over 0.1 eV, and at worst by 2.5. It moved those 15 cases' mean barriers by a mean of 0.16 eV (12% of their mean size). Going from the one k-point to the mesh moved 1309 barriers of voids and vacancies by a mean of 0.05 eV (5% of their mean size), and a 3×3×3 mesh then moved 16 voids' barriers by a mean of 0.02 eV (1% of their mean size). VASP's r²SCAN, on the same structures, differed from 23 barriers by a mean of 0.005 eV (0.5% of their mean size). The test of a top's order left 13 voids' barriers unchanged, 12 of them in metallic glasses. Three more, in trial cells of nitrides, gave no comparison, as the repeat found a lower start. No larger cell was tried.", "the_host": {"cells": "3 periodic cells with no surface, chosen from four or five for a low energy and no strong Bragg peak, though so small a cell can be partly ordered or demixed. Learned potentials quenched them from the melt (NEP89, under 1 GPa, at about 200 K/ps; PET-MAD-S 1.6 at about 300 K/ps), with springs to keep hot anions from pairing. The learned PET-MAD-S 1.6 annealed each briefly and kept whichever of 650 or more local disturbances, swaps of unlike atoms among them, lowered it, and r²SCAN relaxed it to about zero stress. Such a glass can still settle further, and a deposited film can be more porous, less pure or crystalline.", "atoms_in_a_cell": {"N": 20, "Ta": 80}, "in_r²SCAN_without_spin": {"density_g_cm3": 15.5, "one_cell's_rough_bulk_modulus_GPa": 220, "states_at_the_Fermi_level_per_eV_and_atom": 0.56, "mean_Bader_charges_e": {"N": -1.79, "Ta": 0.45}}}, "over_the_voids": {"solution_energy_eV": {"count": 6, "mean": {"r²SCAN": 0.63, "PBEsol": 0.46, "RPBE": 0.69}, "r²SCAN's_range": [0.01, 1.52], "r²SCAN's_standard_error": 0.23, "methods'_agreement_beyond_0.05_eV": {"on_each_member's_sign": {"agree": 4, "disagree": 1, "too_close_to_tell": 1}, "on_each_pair's_order": {"agree": 14, "disagree": 0, "too_close_to_tell": 1}}}, "barrier_eV": {"count": 6, "mean": {"r²SCAN": 2.19, "PBEsol": 2.14, "RPBE": 2.04}, "r²SCAN's_range": [1.1, 2.9], "r²SCAN's_standard_error": 0.32, "methods'_agreement_beyond_0.05_eV": {"on_each_member's_sign": {"agree": 6, "disagree": 0}, "on_each_pair's_order": {"agree": 14, "disagree": 0, "too_close_to_tell": 1}}}, "top_over_the_element_eV": {"count": 6, "mean": {"r²SCAN": 2.82, "PBEsol": 2.61, "RPBE": 2.73}, "r²SCAN's_range": [2.05, 4.19], "r²SCAN's_standard_error": 0.33, "methods'_agreement_beyond_0.05_eV": {"on_each_member's_sign": {"agree": 6, "disagree": 0}, "on_each_pair's_order": {"agree": 14, "disagree": 0, "too_close_to_tell": 1}}}}, "voids": [{"cell": 1, "solution_energy_eV": {"r²SCAN": 0.29, "PBEsol": 0.04, "RPBE": 0.32}, "barrier_eV": {"r²SCAN": 2.29, "PBEsol": 2.32, "RPBE": 2.15}, "top_over_the_element_eV": {"r²SCAN": 2.58, "PBEsol": 2.36, "RPBE": 2.47}, "end_over_start_eV": {"r²SCAN": 1.16, "PBEsol": 1.3, "RPBE": 1.07}, "log10_of_the_hop's_rate_per_s": {"100 °C": {"r²SCAN": -18.1, "PBEsol": -18.4, "RPBE": -16.1, "spread": 2.3}, "400 °C": {"r²SCAN": -4.0, "PBEsol": -4.2, "RPBE": -2.9, "spread": 1.3}}, "in_r²SCAN": {"start's_distance_from_the_void_Å": 0.8, "at_the_start": {"neighbours": {"Ta": {"count": 11, "shortest_Å": 2.6, "mean_Å": 2.93}}, "charge_e": -1.14, "volume_Å³": 19.3, "moment_μB": 0.0, "atoms_near": "Ta -1.23 -2.14 0.84; Ta 2.65 -0.31 -0.38; Ta -1.18 0.18 -2.45; Ta 1.31 2.21 0.89; Ta -1.47 2.36 -0.09; Ta 0.65 -1.98 -2.13; Ta 1.22 -1.05 2.60; Ta -3.07 0.03 -0.37; Ta -1.28 0.53 2.78; N 0.96 1.04 2.82; Ta 1.09 2.28 -2.01; Ta 1.57 -2.82 0.29; N 2.18 -0.34 -2.41; N -2.73 1.27 1.27; N -0.84 -1.59 2.89; N 0.25 3.50 -0.43"}, "host_atoms_displaced_over_1_Å_at_the_start": {"N": 2}, "rise_in_the_cell's_pressure_on_insertion_GPa": 1.87, "estimated_change_at_a_relaxed_volume_eV": {"solution_energy": -0.07, "barrier": -0.09}, "at_the_top": {"neighbours": {"Ta": {"count": 8, "shortest_Å": 2.72, "mean_Å": 2.82}}, "charge_e": -1.1, "volume_Å³": 21.1, "moment_μB": 0.0, "atoms_near": "Ta -0.99 -2.51 -0.33; Ta -0.21 0.52 -2.69; Ta 2.48 0.06 -1.22; Ta -1.69 2.22 0.27; Ta -1.45 -0.83 2.28; Ta 1.34 -2.04 1.45; Ta 0.34 1.64 2.34; Ta 0.85 2.69 -0.87; N 2.61 1.77 0.03; N -1.85 1.20 2.26; N 0.36 -1.33 3.21"}, "moving_most_across_the_top": "Ta, 4.9 Å from the guest", "at_the_end": {"neighbours": {"Ta": {"count": 9, "shortest_Å": 2.6, "mean_Å": 2.81}}, "charge_e": -1.2, "volume_Å³": 19.5, "moment_μB": 0.0}, "jump_Å": 3.29, "neighbours_left_behind": 7, "other_atoms_that_moved_over_1_Å": ["Ta 1.6"], "band": [[0.0, 0.0], [0.1, 1.64], [0.4, 1.9], [0.5, 1.44], [1.4, 1.78], [2.6, 1.88], [2.9, 2.41], [3.0, 2.2], [3.3, 1.72], [3.3, 1.94], [3.3, 1.3]], "other_bands'_tops_eV": ["2.81", "2.58 (unfinished)", "2.75 (unfinished)", "3.07 (unfinished)", "3.62 (unfinished)"], "moved_with_spin": false, "rise_in_the_cell's_pressure_from_start_to_top_GPa": 0.88}}, {"cell": 1, "solution_energy_eV": {"r²SCAN": 0.01, "PBEsol": -0.2, "RPBE": 0.1}, "barrier_eV": {"r²SCAN": 2.9, "PBEsol": 2.77, "RPBE": 2.71}, "top_over_the_element_eV": {"r²SCAN": 2.91, "PBEsol": 2.57, "RPBE": 2.8}, "end_over_start_eV": {"r²SCAN": 1.96, "PBEsol": 1.75, "RPBE": 1.79}, "log10_of_the_hop's_rate_per_s": {"100 °C": {"r²SCAN": -26.3, "PBEsol": -24.5, "RPBE": -23.7, "spread": 2.6}, "400 °C": {"r²SCAN": -8.6, "PBEsol": -7.6, "RPBE": -7.1, "spread": 1.5}}, "in_r²SCAN": {"start's_distance_from_the_void_Å": 0.8, "at_the_start": {"neighbours": {"Ta": {"count": 12, "shortest_Å": 2.67, "mean_Å": 3.03}}, "charge_e": -0.91, "volume_Å³": 19.3, "moment_μB": 0.0, "atoms_near": "Ta -2.12 1.62 0.08; Ta 1.74 0.26 -2.09; Ta 1.20 -0.08 2.46; Ta -2.21 -1.81 0.26; Ta 1.60 2.42 -0.16; N -0.37 -2.92 0.14; Ta 1.90 -2.27 -0.13; Ta -0.66 1.80 -2.29; Ta -1.88 -0.06 2.45; Ta 3.11 0.13 0.45; Ta -0.27 -2.60 -1.97; Ta -0.41 2.81 1.93; N 1.74 -2.00 -2.22; Ta -0.36 -2.71 2.28"}, "host_atoms_displaced_over_1_Å_at_the_start": {"N": 1, "Ta": 1}, "rise_in_the_cell's_pressure_on_insertion_GPa": 1.23, "estimated_change_at_a_relaxed_volume_eV": {"solution_energy": -0.03, "barrier": -0.06}, "at_the_top": {"neighbours": {"Ta": {"count": 11, "shortest_Å": 2.55, "mean_Å": 2.92}}, "charge_e": -1.07, "volume_Å³": 19.1, "moment_μB": 0.0, "atoms_near": "Ta 0.74 -2.23 1.00; Ta -1.15 -0.78 -2.29; Ta 0.29 2.61 0.65; Ta -2.44 0.61 1.04; Ta 1.29 1.61 -1.87; Ta 2.60 0.93 1.02; Ta -1.57 2.00 -1.50; N 2.68 -1.34 0.76; Ta 2.68 -0.78 -1.34; Ta -0.95 -0.81 2.85; Ta -1.91 -2.51 -0.34; N -2.05 2.59 0.67; Ta 0.63 -2.79 -1.78; N -0.36 1.17 -3.18"}, "moving_most_across_the_top": "Ta, 2.7 Å from the guest", "at_the_end": {"neighbours": {"Ta": {"count": 11, "shortest_Å": 2.56, "mean_Å": 2.95}}, "charge_e": -1.07, "volume_Å³": 19.7, "moment_μB": 0.0}, "jump_Å": 3.44, "neighbours_left_behind": 8, "other_atoms_that_moved_over_1_Å": ["Ta 2.1", "Ta 1.3", "N 1.1"], "band": [[0.0, 0.0], [0.1, 0.09], [0.5, 0.61], [1.1, 1.49], [1.8, 2.54], [2.5, 2.88], [2.8, 2.91], [3.1, 3.01], [3.3, 2.57], [3.4, 2.04], [3.4, 1.9]], "other_bands'_tops_eV": ["3.41", "4.16", "3.62 (unfinished)", "4.10 (unfinished)", "4.32 (unfinished)"], "moved_with_spin": false, "rise_in_the_cell's_pressure_from_start_to_top_GPa": 0.84}}, {"cell": 2, "took_the_site_of_a_host_atom": "N", "doubts": ["Some of these results are doubtful; see the notes after them."], "solution_energy_eV": {"r²SCAN": 1.52, "PBEsol": 1.38, "RPBE": 1.52}, "barrier_eV": {"r²SCAN": 2.67, "PBEsol": 2.64, "RPBE": 2.49}, "top_over_the_element_eV": {"r²SCAN": 4.19, "PBEsol": 4.02, "RPBE": 4.01}, "end_over_start_eV": {"r²SCAN": 1.36, "PBEsol": 1.44, "RPBE": 1.23}, "log10_of_the_hop's_rate_per_s": {"100 °C": {"r²SCAN": -23.1, "PBEsol": -22.7, "RPBE": -20.7, "spread": 2.4}, "400 °C": {"r²SCAN": -6.8, "PBEsol": -6.6, "RPBE": -5.5, "spread": 1.3}}, "in_r²SCAN": {"start's_distance_from_the_void_Å": 1.0, "at_the_start": {"neighbours": {"N": {"count": 1, "shortest_Å": 2.37, "mean_Å": 2.37}, "Ta": {"count": 10, "shortest_Å": 2.57, "mean_Å": 2.9}}, "charge_e": -0.94, "volume_Å³": 19.0, "moment_μB": 0.0, "atoms_near": "N 1.77 -0.39 -1.53; Ta -1.18 -2.21 0.55; Ta 0.52 2.48 0.55; Ta -1.75 0.80 1.93; Ta 0.13 -1.41 -2.40; Ta -1.53 1.99 -1.29; Ta 1.97 -2.14 -0.41; Ta 2.85 0.72 -0.06; Ta -2.87 -0.58 -0.92; Ta 1.28 1.53 -2.36; N 2.56 0.84 2.06; Ta 2.33 -1.21 2.24; N -2.02 -1.39 2.52; N -0.39 0.85 3.43"}, "host_atoms_displaced_over_1_Å_at_the_start": {"N": 1}, "rise_in_the_cell's_pressure_on_insertion_GPa": 2.81, "estimated_change_at_a_relaxed_volume_eV": {"solution_energy": -0.18, "barrier": -0.14}, "at_the_top": {"neighbours": {"N": {"count": 1, "shortest_Å": 2.5, "mean_Å": 2.5}, "Ta": {"count": 10, "shortest_Å": 2.69, "mean_Å": 3.02}}, "charge_e": -0.68, "volume_Å³": 20.3, "moment_μB": 0.0, "atoms_near": "N 1.65 -0.85 -1.68; Ta -1.57 1.64 -1.45; Ta -1.90 0.33 1.88; Ta -1.16 -2.47 0.43; Ta 2.75 0.12 -0.19; Ta 1.04 0.91 -2.71; Ta 0.01 -1.84 -2.48; N 2.48 0.37 1.92; Ta 1.78 -2.57 -0.50; Ta -2.91 -0.94 -1.01; Ta 1.70 2.64 -0.93; N -0.45 0.49 3.30; Ta 2.16 -1.68 2.11"}, "moving_most_across_the_top": "Ta, 3.3 Å from the guest", "at_the_end": {"neighbours": {"Ta": {"count": 10, "shortest_Å": 2.68, "mean_Å": 2.97}}, "charge_e": -1.04, "volume_Å³": 21.3, "moment_μB": 0.0}, "jump_Å": 2.39, "neighbours_left_behind": 6, "other_atoms_that_moved_over_1_Å": ["Ta 2.7", "Ta 1.8"], "band": [[0.0, 0.0], [0.1, 0.55], [0.2, 1.37], [0.4, 2.24], [0.4, 2.61], [0.4, 2.44], [1.1, 2.48], [1.8, 1.86], [2.4, 1.37]], "other_bands'_tops_eV": ["3.22 (to no well)", "3.40 (unfinished)", "3.46 (unfinished)", "3.99 (unfinished)", "4.78 (unfinished)", "3.20 (unfinished)"], "moved_with_spin": false, "rise_in_the_cell's_pressure_from_start_to_top_GPa": 0.94}, "notes_on_the_results": {"doubts": ["The motion across the top is chiefly that of other atoms, so the barrier of the hopping atom's own step may differ."]}}, {"cell": 2, "solution_energy_eV": {"r²SCAN": 0.28, "PBEsol": 0.12, "RPBE": 0.36}, "barrier_eV": {"r²SCAN": 2.85, "PBEsol": 2.74, "RPBE": 2.61}, "top_over_the_element_eV": {"r²SCAN": 3.13, "PBEsol": 2.85, "RPBE": 2.97}, "end_over_start_eV": {"r²SCAN": 2.78, "PBEsol": 2.7, "RPBE": 2.54}, "log10_of_the_hop's_rate_per_s": {"100 °C": {"r²SCAN": -25.6, "PBEsol": -24.1, "RPBE": -22.3, "spread": 3.3}, "400 °C": {"r²SCAN": -8.2, "PBEsol": -7.4, "RPBE": -6.4, "spread": 1.8}}, "in_r²SCAN": {"start's_distance_from_the_void_Å": 0.3, "at_the_start": {"neighbours": {"Ta": {"count": 10, "shortest_Å": 2.59, "mean_Å": 2.8}}, "charge_e": -1.3, "volume_Å³": 18.6, "moment_μB": 0.0, "atoms_near": "Ta -2.34 -0.67 0.87; Ta 2.00 -0.10 -1.68; Ta -0.34 -2.39 -1.24; Ta -0.96 2.07 1.51; Ta 2.14 1.13 1.31; Ta 1.65 -1.93 1.10; Ta 0.67 2.66 -0.57; Ta -2.26 1.37 -0.99; Ta 0.39 -0.28 3.02; Ta -0.37 0.97 -2.99; N 1.59 -2.22 -2.33"}, "host_atoms_displaced_over_1_Å_at_the_start": {}, "rise_in_the_cell's_pressure_on_insertion_GPa": 1.85, "estimated_change_at_a_relaxed_volume_eV": {"solution_energy": -0.08, "barrier": -0.1}, "at_the_top": {"neighbours": {"Ta": {"count": 8, "shortest_Å": 2.58, "mean_Å": 2.77}}, "charge_e": null, "moment_μB": 0.0, "atoms_near": "Ta 1.25 -2.01 -1.02; Ta -1.60 0.25 2.03; Ta 1.47 -0.73 2.02; Ta -0.79 2.46 -0.48; Ta 1.42 1.18 -2.06; Ta -1.09 -0.58 -2.56; Ta -2.86 -0.38 -0.40; N -0.80 1.47 -2.46; Ta 3.18 0.65 0.18"}, "moving_most_across_the_top": "the guest", "at_the_end": {"neighbours": {"Ta": {"count": 11, "shortest_Å": 2.56, "mean_Å": 2.96}}, "charge_e": -1.19, "volume_Å³": 19.9, "moment_μB": 0.0}, "jump_Å": 2.83, "neighbours_left_behind": 4, "other_atoms_that_moved_over_1_Å": ["Ta 2.2", "Ta 1.9"], "band": [[0.0, 0.0], [0.1, 0.2], [0.3, 0.91], [0.5, 1.47], [0.6, 1.79], [1.0, 2.25], [1.6, 2.77], [2.0, 2.96], [2.4, 2.92], [2.8, 2.9]], "other_bands'_tops_eV": ["2.96", "3.37", "3.37", "3.64", "2.97 (to no well)", "3.99 (unfinished)", "3.99 (unfinished)"], "moved_with_spin": false, "rise_in_the_cell's_pressure_from_start_to_top_GPa": 0.99}}, {"cell": 3, "solution_energy_eV": {"r²SCAN": 0.97, "PBEsol": 0.8, "RPBE": 1.02}, "barrier_eV": {"r²SCAN": 1.1, "PBEsol": 1.16, "RPBE": 1.04}, "top_over_the_element_eV": {"r²SCAN": 2.07, "PBEsol": 1.96, "RPBE": 2.07}, "end_over_start_eV": {"r²SCAN": 0.73, "PBEsol": 0.76, "RPBE": 0.66}, "log10_of_the_hop's_rate_per_s": {"100 °C": {"r²SCAN": -2.0, "PBEsol": -2.8, "RPBE": -1.2, "spread": 1.6}, "400 °C": {"r²SCAN": 4.9, "PBEsol": 4.5, "RPBE": 5.3, "spread": 0.8}}, "in_r²SCAN": {"start's_distance_from_the_void_Å": 0.2, "at_the_start": {"neighbours": {"Ta": {"count": 10, "shortest_Å": 2.59, "mean_Å": 2.8}}, "charge_e": -1.27, "volume_Å³": 18.2, "moment_μB": 0.0, "atoms_near": "Ta -2.05 0.29 1.56; Ta -0.27 -0.01 -2.58; Ta -1.25 -2.25 -0.41; Ta -0.08 2.25 1.37; Ta 1.75 1.68 -1.10; Ta -0.16 -1.72 2.22; Ta 2.41 -0.04 1.49; Ta 1.70 -2.22 -0.46; N 2.77 -0.22 -0.61; Ta -2.78 0.32 -1.56; Ta -1.25 2.79 -1.11; N 0.26 2.12 -2.52"}, "host_atoms_displaced_over_1_Å_at_the_start": {}, "rise_in_the_cell's_pressure_on_insertion_GPa": 1.97, "estimated_change_at_a_relaxed_volume_eV": {"solution_energy": -0.08, "barrier": -0.04}, "at_the_top": {"neighbours": {"Ta": {"count": 9, "shortest_Å": 2.62, "mean_Å": 2.92}}, "charge_e": -0.95, "volume_Å³": 19.7, "moment_μB": 0.0, "atoms_near": "Ta -0.52 1.66 -1.95; Ta -1.33 -1.69 1.51; Ta -2.64 0.71 -0.07; Ta 1.66 2.21 0.46; Ta 1.73 -1.82 1.29; N 2.64 0.27 1.07; Ta 0.73 -2.44 -1.32; Ta 2.71 0.03 -1.04; N 0.22 -3.21 0.77; Ta -2.28 -1.94 -1.43; N 0.21 3.44 -0.65; Ta -1.52 3.21 0.51"}, "moving_most_across_the_top": "the guest", "at_the_end": {"neighbours": {"Ta": {"count": 10, "shortest_Å": 2.68, "mean_Å": 2.9}}, "charge_e": -1.24, "volume_Å³": 20.6, "moment_μB": 0.0}, "jump_Å": 2.56, "neighbours_left_behind": 5, "other_atoms_that_moved_over_1_Å": ["Ta 2.2", "Ta 1.6", "N 1.0"], "band": [[0.0, 0.0], [0.2, 0.35], [0.5, 0.7], [0.6, 0.78], [1.1, 0.91], [1.7, 1.14], [2.2, 1.09], [2.3, 1.03], [2.5, 0.86], [2.6, 0.73]], "other_bands'_tops_eV": ["1.30 (unfinished)", "2.42 (unfinished)", "2.75 (unfinished)"], "moved_with_spin": false, "rise_in_the_cell's_pressure_from_start_to_top_GPa": 0.45}}, {"cell": 3, "took_the_site_of_a_host_atom": "Ta", "solution_energy_eV": {"r²SCAN": 0.73, "PBEsol": 0.63, "RPBE": 0.85}, "barrier_eV": {"r²SCAN": 1.32, "PBEsol": 1.25, "RPBE": 1.22}, "top_over_the_element_eV": {"r²SCAN": 2.05, "PBEsol": 1.88, "RPBE": 2.06}, "end_over_start_eV": {"r²SCAN": 1.1, "PBEsol": 1.08, "RPBE": 1.02}, "log10_of_the_hop's_rate_per_s": {"100 °C": {"r²SCAN": -4.9, "PBEsol": -4.0, "RPBE": -3.5, "spread": 1.4}, "400 °C": {"r²SCAN": 3.3, "PBEsol": 3.8, "RPBE": 4.0, "spread": 0.7}}, "in_r²SCAN": {"start's_distance_from_the_void_Å": 2.3, "at_the_start": {"neighbours": {"Ta": {"count": 10, "shortest_Å": 2.64, "mean_Å": 2.93}}, "charge_e": -1.01, "volume_Å³": 19.7, "moment_μB": 0.0, "atoms_near": "Ta -1.54 0.95 1.92; Ta -1.18 -2.15 -0.97; Ta 0.28 1.55 -2.28; Ta 2.58 0.60 -0.90; Ta 1.93 -2.04 0.18; Ta 2.19 0.55 1.90; N 0.54 1.87 2.26; Ta 0.98 2.83 0.30; Ta -2.62 0.84 -1.33; Ta 1.26 -1.33 -2.55; Ta -3.20 -1.36 0.66"}, "host_atoms_displaced_over_1_Å_at_the_start": {"N": 1, "Ta": 3}, "rise_in_the_cell's_pressure_on_insertion_GPa": 1.94, "estimated_change_at_a_relaxed_volume_eV": {"solution_energy": -0.08, "barrier": -0.05}, "at_the_top": {"neighbours": {"Ta": {"count": 10, "shortest_Å": 2.6, "mean_Å": 2.94}}, "charge_e": -1.21, "volume_Å³": 20.8, "moment_μB": 0.0, "atoms_near": "Ta -0.93 -0.06 -2.43; Ta 1.35 0.04 2.27; Ta -1.29 -2.05 1.13; Ta 2.37 -0.40 -1.18; Ta -0.97 2.50 0.15; Ta -2.98 0.23 -0.51; N -2.71 -0.46 1.55; Ta 2.34 2.09 0.66; Ta -1.17 0.45 2.99; Ta 0.19 -2.99 -1.39; Ta 2.10 -2.38 0.94"}, "moving_most_across_the_top": "Ta, 2.7 Å from the guest", "at_the_end": {"neighbours": {"Ta": {"count": 10, "shortest_Å": 2.63, "mean_Å": 2.93}}, "charge_e": -1.23, "volume_Å³": 20.7, "moment_μB": 0.0}, "jump_Å": 2.22, "neighbours_left_behind": 5, "other_atoms_that_moved_over_1_Å": ["Ta 1.3", "Ta 1.0"], "band": [[0.0, 0.0], [0.5, 0.34], [1.1, 0.85], [1.5, 1.1], [1.9, 1.26], [2.1, 1.39], [2.1, 1.33], [2.2, 1.22]], "other_bands'_tops_eV": ["2.97", "2.97", "3.08"], "moved_with_spin": false, "rise_in_the_cell's_pressure_from_start_to_top_GPa": 0.5}}], "run_times": ["a search for paths on the learned potential PET-MAD-S 1.6 (101 atoms): 2,458 s on 16 vCPUs (Intel Xeon).", "r²SCAN relaxations and elastic bands in our DFT code, for a guest in a void, 6 runs (101 atoms): 2,051 to 5,640 s each on 16 vCPUs (Intel Xeon, Intel Xeon 6975P-C, Intel Xeon Platinum 8375C).", "searches for saddles and their ends with a learned potential, and not DFT, 9 runs (101 atoms): 25 to 114 s each on one shared H100.", "r²SCAN relaxations and elastic bands in our DFT code, for a guest in a void, 16 runs (101 atoms): 26 to 149 s each on one H100.", "searches for lower electronic states, and single points in r²SCAN, PBEsol and RPBE, in our DFT code, 7 runs (100 to 101 atoms): 65 to 199 s each on one H100.", "a search for paths on the learned potential PET-MAD-S 1.6, 3 runs (101 atoms): 948 to 1,558 s each on 4 vCPUs (AMD EPYC, Intel Xeon).", "r²SCAN relaxation of an element's crystal in our DFT code (1 atoms): 8 s on 8 vCPUs (AMD EPYC).", "PBEsol relaxation of an element's crystal in our DFT code (1 atoms): 6 s on 8 vCPUs (AMD EPYC).", "RPBE relaxation of an element's crystal in our DFT code (1 atoms): 7 s on 8 vCPUs (AMD EPYC).", "searches for lower electronic states, and single points in r²SCAN, PBEsol and RPBE, in our DFT code, 2 runs (100 atoms): 51 to 53 s each on one H200."]}